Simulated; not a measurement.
{"formula": "C24H34N2O10", "space_group": "P-1", "property": "spin–orbit splittings at the band edges", "method": {"name": "r²SCAN with spin–orbit coupling", "program": "dft", "known_error": "In our tests on 11 semiconductors with no atom heavier than tellurium, r²SCAN's split-off energies were typically 5% under the measured ones (in Carrier and Wei, arXiv:cond-mat/0403409), while its gaps are usually too narrow, and its spin splittings have had only one test against measurement (Sakano et al., arXiv:1205.3005)."}, "notes": ["The bands, and so the gap, were made self-consistent with spin–orbit coupling, with no atom moved.", "The crystal has an inversion, which with time reversal keeps every level twofold, so no band's spins are split.", "Coordinates of k are in the reciprocal axes of the conventional cell.", "The remaining notes are on the crystal's structure and ground state.", "In a crystal of molecules, the gap in r²SCAN+rVV10 was typically 35 to 45% narrower than by G₀W₀ in our tests."], "caution": "The crystal's structure or ground state is in some doubt; see the notes after the results.", "structure": {"cell": {"a": 6.762, "b": 8.233, "c": 11.47, "alpha": 100.48, "beta": 99.74, "gamma": 100.6}, "sites": [["C", "2i", 0.0987, 0.1717, 0.307], ["C", "2i", 0.1681, 0.0808, 0.4019], ["C", "2i", 0.211, 0.6365, 0.3881], ["C", "2i", 0.2264, 0.8172, 0.4435], ["C", "2i", 0.2489, 0.1625, 0.5236], ["C", "2i", 0.2677, 0.8729, 0.0467], ["C", "2i", 0.2812, 0.2642, 0.2638], ["C", "2i", 0.2794, 0.3806, 0.8616], ["C", "2i", 0.3082, 0.8957, 0.5639], ["C", "2i", 0.3187, 0.0668, 0.6045], ["C", "2i", 0.3899, 0.9584, 0.9678], ["C", "2i", 0.3931, 0.446, 0.9923], ["H", "2i", -0.008, 0.0818, 0.2304], ["H", "2i", -0.0069, 0.7716, 0.0559], ["H", "2i", 0.0165, 0.2637, 0.3454], ["H", "2i", 0.0552, 0.5774, 0.3363], ["H", "2i", 0.0839, 0.8513, 0.2821], ["H", "2i", 0.2275, 0.3365, 0.1992], ["H", "2i", 0.2516, 0.5667, 0.4572], ["H", "2i", 0.3146, 0.6269, 0.3247], ["H", "2i", 0.2881, 0.3683, 0.6486], ["H", "2i", 0.2986, 0.518, 0.0404], ["H", "2i", 0.3084, 0.0497, 0.9348], ["H", "2i", 0.3587, 0.1735, 0.2193], ["H", "2i", 0.3639, 0.8217, 0.6259], ["H", "2i", 0.3925, 0.3518, 0.3393], ["H", "2i", 0.3846, 0.8626, 0.8866], ["H", "2i", 0.399, 0.3378, 0.0345], ["H", "2i", 0.384, 0.127, 0.6989], ["O", "2i", 0.0718, 0.813, 0.9941], ["O", "2i", 0.1153, 0.2665, 0.8416], ["O", "2i", 0.2534, 0.3269, 0.5555], ["O", "2i", 0.3418, 0.8606, 0.1488], ["O", "2i", 0.3512, 0.4415, 0.781], ["N", "2i", 0.1595, 0.9141, 0.3694]], "relaxed_in": "r²SCAN+rVV10", "starting_structure": "a measured one from the Crystallography Open Database"}, "values": {"r²SCAN_gap_without_the_coupling_eV": 3.1, "r²SCAN_gap_with_the_coupling_eV": 3.1, "valence_top_at": "near k = (−0.5, 0.42, 0.13)", "conduction_bottom_at": "near k = (0.33, 0.17, 0.17)", "valence_spin_splitting_meV": 0, "valence_spin_splitting_coefficient_α_eV_Å": 0, "conduction_spin_splitting_meV": 0, "conduction_spin_splitting_coefficient_α_eV_Å": 0}, "ground_state": {"method": "r²SCAN+rVV10", "program": "dft", "energy_above_hull_meV_per_atom": 124, "magnetic_order": "none"}, "notes_on_the_results": {"notes": ["Without the coupling, neither edge is a threefold level that lies clear of the other bands, so no split-off energy is given.", "The remaining notes are on the crystal's structure and ground state.", "The crystal's relaxation moved far from the starting structure.", "Its volume ends 9% smaller and its cell's a ends 7% shorter than in the measured structure from which it began. The calculation leaves out thermal and zero-point expansion."]}, "run_times": {"this_property": ["r²SCAN single point, 2 runs (70 atoms): 8 s (16 k-points) and 18 s (72 k-points) on 16 vCPUs.", "r²SCAN single point with band energies, 2 runs (70 atoms, 16 k-points): 23 s (bands at 53 k-points) and 54 s (bands at 111 k-points) on 16 vCPUs (Intel Xeon).", "r²SCAN+SOC single point with band energies (70 atoms, 16 k-points, with a search for the band edges over many further k-points): 37 s on 16 vCPUs (Intel Xeon).", "Together these used 37 vCPU-minutes."]}}